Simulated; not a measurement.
{"formula": "WMoS4", "space_group": "Cmm2", "property": "point defect", "of": {"defect": "Nb on W's site"}, "method": {"name": "HSE06 supercell at one k-point, with the atoms held where r²SCAN+rVV10 left them after a search in PBEsol, and corrected for its size", "program": "VASP 6.6.1, with our DFT code for the band gap and the permittivities, and pydefect 0.10.1 for the correction", "known_error": "Only two deep acceptors' levels were checked, which were 0.06 and 0.13 eV deeper than measured."}, "notes": ["Charges from +1 to −1 were calculated, in a supercell of 48 atoms whose images lie 9.6 Å apart. There, at one mean-value k-point, away from Γ, VASP relaxed eight defect structures with PBEsol, and then, with r²SCAN+rVV10, the best at each charge that the defect held. A relaxation stops, often at its first step in the second functional, once it is predicted to gain under 4 meV more in the first or 8 meV in the second, and that gain is counted. One that runs out of steps may have up to 50 meV left. The size correction (after Kumagai and Oba) uses a static permittivity of 5.3 to 14.0 by axis.", "Where Nb has a partly filled d or f shell, its levels are less sure, since its structures and spins are r²SCAN's, and a hybrid too can misplace such a shell.", "Only the nearest neighbours are listed, so longer bonds may be left out."], "caution": "Some of these results are doubtful; see the notes after them.", "values": {"host_band_gap_eV": 1.53, "stable_charges": [0, -1], "transition_levels": [{"charges": "0/-1", "above_valence_band_eV": null, "below_conduction_band_eV": null}]}, "structure": {"cell": {"a": 3.179, "b": 12.644, "c": 5.488}, "sites": [["W", "2a", 0, 0, 0], ["Mo", "2b", 0, 0.5, 0.4978], ["S", "4e", 0, 0.1233, 0.3318], ["S", "4e", 0, 0.3769, 0.833]], "relaxed_in": "r²SCAN+rVV10", "starting_structure": "a calculated one from the Open Quantum Materials Database"}, "ground_state": {"method": "r²SCAN+rVV10", "program": "our DFT code", "energy_above_hull_meV_per_atom": 3, "magnetic_order": "none"}, "notes_on_the_results": {"notes": ["VASP then ran HSE06 on two of the defect's structures and on the perfect cell, with the atoms held. Those are the states that were stable in r²SCAN or might become so, and the hybrid hasn't tested any other charge. The valence-band top is the perfect cell's highest level, moved by r²SCAN's step from its k-point to the true top, and the gap of 1.5 eV is HSE06's by our DFT code. These values leave out spin–orbit coupling, which narrows the ground state's gap by 0.05 eV.", "A carrier is widely spread in the hybrid. In so small a cell its exchange with itself and the size correction then make its level too deep, so that isn't settled. In our tests such acceptors came out 0.15 to 0.35 eV deeper than measured.", "As the Fermi level rises through the gap, the defect's charge goes from 0 to −1. (0/−1) isn't settled, and came out 0.20 eV above the valence-band top and 1.33 eV below the conduction-band bottom. No positive state was found to be stable in the gap.", "Counting from the valence-band top, the study from r²SCAN+rVV10's energies, in the same gap, has (0/−1) shallow, about 0.1 eV from the valence-band top by a hydrogen-like model.", "At a charge of 0, with one unpaired electron and 54% of the atoms' spin on four Mo, one Nb and two W, it has 6 S at 2.45 Å, where W had 6 S at 2.40 Å. At a charge of −1, it has 6 S at 2.46 Å, where W had 6 S at 2.40 Å.", "At a charge of 0 a carrier has a wide orbital, which in so small a cell gains up to 0.15 eV too much by exchange with itself, so it may be bound that much less.", "The remaining notes are on the crystal's structure and ground state.", "At its size, the gap in r²SCAN+rVV10 is typically 20 to 40% too narrow, by our tests, and can be under half the real one."]}, "run_times": {"this_property": ["Our DFT code, r²SCAN single point, 2 runs (6 atoms): 5 s (120 k-points) and 9 s (360 k-points) on 4 vCPUs (AMD EPYC).", "Our DFT code, r²SCAN single point with band energies, 4 runs (6 atoms): from 6 s (120 k-points, bands at 35 k-points) to 8 s (162 k-points, bands at 4 k-points) on 4 vCPUs (AMD EPYC), summing to 30 s.", "Our DFT code, HSE06 single point with band energies (6 atoms, 162 k-points, bands at 3 k-points): 60 s on 16 vCPUs (AMD EPYC).", "Our DFT code, r²SCAN DFPT Γ-point phonons, permittivity and Born charges with their ground state (6 atoms, 160 k-points, further k-points of its own for the field's response): 25 s on 16 vCPUs (AMD EPYC).", "pydefect, finite-size charge corrections, 8 runs: 2 to 3 s each on 4 vCPUs (AMD EPYC), summing to 22 s.", "Its runs, timed or not, include those on the perfect crystal, and the semilocal search for the defect's structures."]}}